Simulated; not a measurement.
{"film": "amorphous In–Ga–Zn oxide (In:Ga:Zn = 10:1:1)", "defect": "one H in an oxygen vacancy", "series": "Single H atoms in oxygen vacancies in amorphous In–Ga–Zn oxide (In:Ga:Zn = 10:1:1), from site to site", "method": "Plane-wave PAW DFT in our DFT code, at the one k-point (¼, ¼, ¼) and at the film's own fixed lattice. r²SCAN found the structures, with the middle of a smooth cutoff at 330 eV in the searches and then at 540 eV. HSE06, DD-PBE0 and HISS are single points at those structures, at 510 eV. DD-PBE0 has 1/ε∞ = 0.25 of exact exchange, by the film's calculated ε∞, and HISS is a double range-separated hybrid. An even number of electrons was relaxed without spin, and then tested for a lower magnetic state in r²SCAN, but in the hybrids only at saddles with a narrow gap. \"HSE06, relaxed\" is no single point, but has each structure converged again in HSE06. At each charge DFT relaxed starting structures about the site, and for a full shell that stayed there a learned potential proposed more. The lowest form at the site was taken, which needn't be the lowest in the cell. Where hops were searched, it then settled, step by step, into any lower minimum that it reaches with its electrons kept, either over less than 0.2 eV or, if that minimum is no hop away, by a way no higher than its lowest hop. Values are for the settled form unless they say otherwise. Only forms with the H on metal were searched, and a hydroxyl beside trapped electrons may lie lower. Further electrons count as the defect's if a metal within 4.2 Å of the H has a good share of them, so their trap may be a new bond beside it. Some starts at −1 moved metals or an O by 1 to 3 Å to make room for one, and how fast such a form arises is unknown. The learned potential followed up only the first round of those starts, and only where that gave a new or lower form. A formation energy has the Fermi level at the conduction edge, counts O from ½O₂ and H from ½H₂ at rest, and has Kumagai and Oba's correction for a charge's images. A level (q/q′) is the Fermi level at which those charges tie. Levels are counted from the same method's conduction edge in the perfect cell, with its atoms at rest, so a negative one is in the gap and a positive one in the band. That edge is at Γ, from a 2×2×2 mesh. Electrons that spread over more than a quarter of the atoms are the band's, and give no value. Atoms' shares and charges, lengths and harmonic wavenumbers are r²SCAN's. A free energy adds the ideal gas and three modes for each atom that comes or goes, and no other change in the film's vibrations or edges. To see whether the glass itself had relaxed, each full shell's form was undone, with any missing O put back in the best of up to 25 holes. A form one hop away wasn't, and may include such a gain. It's the end of one of the lowest few hops, and others may end lower. In, Ga and Zn count as bonded to O within 2.65, 2.35 and 2.5 Å, and to H within 2.45, 2.2 and 2.25. A bond to O is broken or made if it passes that by 0.15 Å on both sides. Coordinates are in Å from the O, the vacant site, the H or the middle of two H.", "film's_making": "The film is modelled by 7 cubic, periodic and stoichiometric cells of 177 atoms, with no surface and no hydrogen of their own. A learned potential cooled each from a melt, at 30 K/ps from 1,900 to 700 K, at no pressure. Most compositions were cooled more slowly, but those like this one then tend to crystallise. 1 more of this film's cells was dropped for beginning to crystallise. r²SCAN relaxed the cells to zero pressure, though a cube keeps a shear stress of about 1 GPa, and aged them: it put a vacancy (neutral, and +2) or a proton at each O, or a hydride beside each metal atom, relaxed, undid that and relaxed again, and kept any form that was over 0.04 eV lower with no O–O or metal–metal bond. A wider search can still find lower ones. A sputtered or ALD film isn't made so, and its structure may differ.", "known_errors": "At 34 sites r²SCAN's search was repeated with twice the effort and another seed. Of their 60 forms, 49 kept their energy within 0.05 eV. Seven came out lower, by up to 0.4 eV (about 30% of r²SCAN's gap), and four higher, by up to 0.75. Forms in five compositions were relaxed again in cells eight times as large, in r²SCAN at the lower cutoff and with no new search. Some bare vacancies then gave their electrons to the band, and fell by 0.4 to 1.5 eV (30% of r²SCAN's gap or more), so the small cell can hold forms that a film wouldn't. They were all three neutral ones whose filled level lay within 0.3 eV of the conduction edge, three of 13 from there to 0.7, and seven of nine at +1 within 0.6, but none of 13 deeper forms. With electrons kept at the defect, 39 levels moved by 0.05 eV (root mean square; 4% of that gap), and 81 formation energies by 0.06, but 20 others, in which more than five atoms move over 0.5 Å, by 0.18 (15%). At the same structures, 16 r²SCAN levels differed in VASP by 0.04 eV, and 40 formation energies by 0.07 (root mean squares; 3 and 5% of the gap). From each method's conduction edge, 29 levels lay on average 0.57 eV higher in r²SCAN than in the RPA with G₀W₀'s edge, and 0.40 higher in HSE06 (19 and 14% of G₀W₀'s gap). DD-PBE0's and HISS's differed from the RPA's by 2 and 5% of it (root mean squares), though their gaps are 17% wider. Those tests were made before starts that rearrange the film were added at −1. With about twice the starts, that form's energy then stayed within 0.05 eV at 11 of 16 sites, fell at two, by up to 0.7 eV (about half of r²SCAN's gap), and rose at three, by up to 0.5. In cells eight times as large, 20 forms with two electrons trapped beside one H were relaxed again too. Five of the nine whose filled level lay over r²SCAN's conduction edge or within 0.3 eV of it gave them to the band, but none of 11 deeper ones. With their electrons kept, their levels moved by 0.05 eV (root mean square; 3% of r²SCAN's gap). ", "lab_check": "We found no measured thermodynamic level or formation energy of this defect in an amorphous film, so those and their trends with composition are unchecked. In crystalline ZnO, r²SCAN makes H on an O site a shallow donor, as is observed. Five of hydrogen's harmonic wavenumbers in crystalline ZnO and In₂O₃ were 5.3% from measured ones in r²SCAN (root mean square, with the stretches' anharmonicity taken out), which just misses our bar of 5%. This defect's two were 8% low and 5% high. HSE06's gap of amorphous InGaZnO₄ is 21% under measured ones, and DD-PBE0's and HISS's are 8 to 9% over.", "cell": {"atoms": "In60 Ga6 Zn6 O105", "side_Å": 13.24, "film's_density_g/cm³": 6.57}, "site": "cell 3, site 87 (In4), an O that was chosen at random, apart from its cell's others", "that_O_in_the_perfect_film": {"its_metals_(and_how_many_O_each_has)": "In at 2.11 Å (5 O), In at 2.18 Å (6 O), In at 2.20 Å (5 O), In at 2.44 Å (7 O)", "Bader_charge_e": -1.3, "electron's_potential_energy_over_the_mean_at_O_eV": 0.02, "atoms_within_3.5_Å_xyz": "O 0.00 0.00 0.00; In 1.27 0.14 -1.68; In 0.91 0.30 1.97; In -1.55 -1.14 -1.06; In -0.99 2.20 -0.38; O 0.19 2.25 1.50; O -2.27 0.76 -1.63; O -0.30 -0.71 -2.80; O 0.19 1.92 -2.32; O 1.68 -2.17 -1.32; O 2.20 -1.54 1.59; O -2.94 -1.21 0.48; Ga 1.65 -2.89 0.39; O 2.85 1.18 1.38; O -0.38 -0.82 3.26"}, "cell's_gap_eV": {"r²SCAN": 0.88, "HSE06": 1.93, "DD-PBE0": 2.62, "HISS": 2.84, "HSE06, relaxed": 2.02}, "calculated_static_permittivity_in_the_correction": 14.6, "charges": [{"charge": "+1", "starting_structures": "27", "hydrogen_is": "H on metal", "hydrogen": [{"nearest_O_Å": 2.564, "its_metals": "In at 1.85 Å (4 O), In at 2.08 Å (5 O)", "Bader_charge_e": -0.47}], "from_the_chosen_site_Å": 0.44, "film's_change": {"furthest_move": "In by 0.55 Å", "move_over_0.5_Å": "1 In", "bonds_made": "1 In–O"}, "atoms_within_3.5_Å_xyz": "H 0.00 0.00 0.00; In 0.79 0.14 -1.67; In 0.58 0.37 1.96; O -0.27 2.20 1.29; O 1.79 -1.47 1.50; O 1.25 -2.11 -1.40; In -1.47 2.44 -0.51; O -0.79 -0.64 -2.82; O -0.22 1.97 -2.32; In -2.38 -1.20 -1.51; O 2.47 1.26 1.32; Ga 1.23 -2.84 0.31; O -2.67 0.88 -1.66; O -0.77 -0.75 3.17; O 2.79 -0.04 -1.91; O -3.26 -1.09 0.37; Zn 1.38 3.14 0.61", "H's_wavenumbers_cm⁻¹": [1432, 701, 692], "formation_energy_eV": {"r²SCAN": 2.54, "HSE06": 2.44, "DD-PBE0": 2.74, "HISS": 2.99, "HSE06, relaxed": 2.49}, "of_which_the_images'_correction_in_r²SCAN_eV": 0.09, "a_lower_form_one_hop_away": {"hop": "from H on metal to a hydroxyl", "barrier_in_r²SCAN_eV": 1.04, "formation_energy_eV": {"r²SCAN": 2.19, "HSE06": 2.11, "DD-PBE0": 2.44, "HISS": 2.95, "HSE06, relaxed": 2.11}}, "to_add_for_a_free_energy_eV": {"for its O, against 0.2 bar of O₂": {"100 °C": -0.38}, "for its H, against 0.05 bar of H₂": {"100 °C": 0.29, "250 °C": 0.41}, "note": "Those two gases can't be in equilibrium together. In H₂, water sets a far lower potential for O, which wasn't calculated."}}, {"charge": "0", "starting_structures": "1, of which 1 gave electrons to the conduction band"}, {"charge": "−1", "starting_structures": "74, of which 59 gave electrons to the conduction band and 15 were passed over, as undoing such a form left the glass itself lower"}], "formation_energy_of_this_site's_vacancy_with_no_H,_before_any_settling_elsewhere,_by_charge_eV": {"+2": {"r²SCAN": 2.52, "HSE06": 2.61, "DD-PBE0": 3.23, "HISS": 3.65}, "0": {"r²SCAN": 3.44, "HSE06": 3.22, "DD-PBE0": 3.27, "HISS": 3.71, "HSE06, relaxed": 3.2}}, "energy_of_filling_it_from_H₂,_for_each_H,_with_electrons_at_the_conduction_edge_eV": {"from charge 0 to +1": {"r²SCAN": -0.9, "HSE06": -0.78, "DD-PBE0": -0.52, "HISS": -0.72, "HSE06, relaxed": -0.71}, "from charge +2 to +1": {"r²SCAN": 0.01, "HSE06": -0.17, "DD-PBE0": -0.48, "HISS": -0.66}}, "note_on_the_runs": "A run of rough relaxations has up to four, with the time of all and the steps of the longest.", "run_times": ["rough r²SCAN relaxations of a search, in our DFT code, 14 runs (177 atoms): 65 to 399 s each on 8 vCPUs (AMD EPYC).", "relaxations with a learned potential, and not DFT, 2 runs (177 atoms): 7 to 9 s each on one shared H100.", "rough r²SCAN relaxations of a search, in our DFT code, 31 runs (177 atoms): 225 to 1,803 s each on 4 vCPUs (AMD EPYC, Intel Xeon).", "r²SCAN relaxation and single point, in our DFT code, 2 runs (177 atoms): 269 to 276 s each on 8 vCPUs (AMD EPYC).", "single points in HSE06, DD-PBE0, HISS, with the search for lower states, in our DFT code, 2 runs (177 atoms): 40 to 47 s each on one H200.", "HSE06 relaxation and single point, in our DFT code, 2 runs (177 atoms): 21 to 22 s each on one H200.", "r²SCAN force constants by finite differences, in our DFT code, 2 runs (177 atoms): 277 to 305 s each on 8 vCPUs (AMD EPYC).", "the molecule O₂ in each method, in our DFT code (2 atoms): 82 s on one H200.", "the molecule H₂ in each method, in our DFT code (2 atoms): 65 s on one H200.", "single points in r²SCAN, HSE06, DD-PBE0, HISS, with the search for lower states, in our DFT code (177 atoms): 129 s on one H200.", "single points in HSE06, with the search for lower states, in our DFT code (177 atoms): 39 s on one H200."]}